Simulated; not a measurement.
{"formula": "BaHf(BO3)2", "space_group": "R-3c", "property": "Pockels effect", "method": {"name": "the symmetry of the structure as r²SCAN relaxed it, within 0.03 Å", "program": "dft", "known_error": "It is exact for that structure, but the relaxation can lose a weak distortion, and can't find one that the starting structure's symmetry forbids."}, "notes": ["The values leave out spin–orbit coupling.", "The remaining notes are on the crystal's structure and ground state.", "The gap in r²SCAN is typically 20 to 30% too narrow, by our tests."], "structure": {"cell": {"a": 5.155, "c": 33.952}, "sites": [["Ba", "6a", 0, 0, 0.25], ["Hf", "6b", 0, 0, 0], ["B", "12c", 0, 0, 0.1312], ["O", "36f", 0.0334, 0.4593, 0.2971]], "relaxed_in": "r²SCAN", "starting_structure": "a measured one from the Crystallography Open Database"}, "values": {"largest_r_pm_per_V": 0.0, "largest_n3r_pm_per_V": 0.0, "largest_n3r_over_the_permittivity_along_the_field_pm_per_V": 0.0}, "ground_state": {"method": "r²SCAN", "program": "dft", "energy_above_hull_meV_per_atom": 0, "magnetic_order": "none"}, "notes_on_the_results": {"notes": ["It is zero, since the crystal has an inversion centre.", "The remaining notes are on the crystal's structure and ground state.", "The crystal's relaxation began in space group R3c with 20 atoms in the primitive cell, and ended within 0.03 Å of the higher symmetry of space group R-3c."]}}